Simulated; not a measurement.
{"material": "amorphous Ge₃₆As₂₀Se₂₅Te₁₉", "nominal_atomic_percent": {"As": 20.0, "Ge": 36.0, "Se": 25.0, "Te": 19.0}, "how_its_cells_were_made": "A learned potential (a NEP) cooled 6 melts of about 100 atoms (starting temperature 1200 K) at 0.7 K/ps, under 0.3 GPa, and another, PET-MAD, annealed them. VASP, in r²SCAN+rVV10 without spin, then relaxed each glass's atoms and volume at 0 K. The melts were cooled under a load, which was chosen to bring six trial glasses near their measured densities. So fast a quench leaves more disorder than a real glass has, and the composition may really crystallise or unmix.", "cell": "Number 1 of 6. One cell's values scatter about the glass's.", "atoms_in_the_cell": {"As": 20, "Ge": 36, "Se": 25, "Te": 19}, "structure": {"method": "A learned potential's quench, last relaxed in r²SCAN+rVV10 by our DFT code.", "cubic_cell_side_angstrom": 14.253, "positions_angstrom": {"As": [[0.92, 7.16, 11.64], [4.73, 4.15, 3.52], [8.39, 7.83, 13.59], [9.17, 9.63, 5.81], [6.99, 10.93, 8.93], [8.62, 5.33, 13.67], [7.24, 0.11, 9.51], [0.44, 8.08, 6.98], [5.33, 0.23, 7.93], [1.1, 2.68, 10.8], [3.79, 0.09, 11.75], [6.1, 4.84, 13.47], [5.13, 5.66, 5.42], [3.06, 3.24, 9.37], [13.9, 0.44, 5.05], [1.24, 13.98, 9.09], [2.64, 2.14, 12.71], [7.56, 6.03, 5.27], [7.61, 0.91, 13.44], [12.86, 9.37, 7.97]], "Ge": [[11.6, 3.96, 8.15], [8.32, 7.68, 7.0], [3.5, 11.72, 1.11], [11.52, 14.0, 13.89], [8.95, 11.4, 7.51], [11.32, 10.31, 12.97], [5.02, 2.01, 5.92], [1.82, 10.89, 9.78], [13.0, 9.29, 3.11], [4.86, 11.88, 7.71], [7.05, 3.76, 2.8], [12.98, 2.76, 4.77], [3.45, 0.79, 9.42], [8.55, 7.31, 11.19], [4.18, 10.76, 3.33], [0.42, 10.34, 14.21], [0.8, 8.68, 4.51], [2.29, 8.71, 8.61], [6.62, 13.7, 1.03], [6.05, 1.12, 11.5], [0.07, 4.82, 11.54], [13.54, 2.59, 0.91], [0.4, 1.15, 7.3], [10.0, 10.57, 10.92], [2.18, 7.21, 13.79], [13.18, 11.79, 7.12], [0.53, 5.56, 7.83], [0.88, 0.97, 14.06], [1.69, 13.5, 1.5], [7.38, 11.84, 4.19], [6.71, 2.87, 0.51], [3.51, 5.96, 2.36], [11.54, 9.24, 5.9], [8.38, 3.91, 6.57], [6.51, 8.54, 8.48], [10.59, 0.66, 7.08]], "Se": [[13.95, 3.9, 2.88], [10.07, 8.49, 9.77], [13.5, 10.54, 12.15], [12.93, 5.6, 9.64], [9.58, 5.91, 7.94], [0.18, 8.12, 0.78], [12.93, 4.78, 6.2], [12.32, 11.27, 4.78], [10.66, 11.87, 0.36], [2.69, 6.78, 10.07], [13.55, 14.11, 12.62], [14.13, 11.92, 1.67], [9.36, 5.08, 11.4], [6.25, 7.32, 10.49], [5.64, 11.82, 0.02], [4.2, 11.42, 10.07], [2.59, 10.71, 13.38], [5.09, 12.82, 4.13], [8.42, 13.32, 2.43], [10.67, 2.31, 5.06], [8.21, 13.24, 6.22], [5.74, 4.06, 7.26], [2.18, 10.65, 4.61], [11.69, 7.53, 4.29], [12.63, 1.67, 8.51]], "Te": [[5.86, 3.72, 11.14], [8.56, 5.89, 2.88], [8.86, 2.1, 8.83], [4.44, 8.01, 1.02], [11.55, 1.14, 1.79], [4.76, 1.27, 1.23], [5.96, 8.89, 3.39], [2.13, 4.76, 0.52], [7.42, 1.85, 4.51], [2.0, 6.38, 4.46], [7.53, 11.08, 11.46], [9.85, 0.81, 12.13], [11.0, 7.97, 14.02], [12.47, 4.13, 13.3], [4.37, 8.5, 7.03], [1.84, 12.1, 7.32], [10.87, 12.3, 9.12], [1.99, 0.42, 3.89], [2.1, 3.06, 6.91]]}}, "density": {"method": "The volume that VASP's r²SCAN+rVV10 gave after the learned potential's quench.", "known_error": "It was about 4% under the measured density in 32 chalcogenide glasses and films.", "g_per_cm3": 4.88}, "thermal_conductivity": {"method": "Calculated by the harmonic theory of Allen and Feldman, in r²SCAN+rVV10 without spin, by our plane-wave PAW DFT code. That relaxed the cell's atoms again at its volume, to 0.003 eV/Å, and found its force constants by perturbation theory, at 300 eV and Γ. They were interpolated to 4×4×4 wavevectors, with the long-ranged forces of the Born charges. A mode's diffusivity sums its couplings to the others by the heat flux, and we gave that sum's delta function a Gaussian's standard deviation of 0.4 meV, which is four spacings of the lower half of the modes. The modes have Bose–Einstein statistics, and the structure is frozen at every temperature. Anharmonicity, the long free paths of sound waves, any electrons' heat and a film's interfaces are left out.", "known_error": "It usually reads low, and it failed its check on changes. For about 35 chalcogenide glasses and films at room temperature, it gave a median of about 0.75 of the measured value, and 0.6 to 1.15 for eight in ten. Most bulk selenides read about 0.7, as did Ge₂Sb₂Te₅, the best-measured film, while one laboratory's films and two Te-rich glasses mostly read high. It followed the changes among bulk Ge–Ga–Se glasses, but among like tellurides it did worse than assuming none. Other temperatures are unchecked, and many such glasses soften or crystallise below 600 K.", "at_300_k_w_per_m_k": 0.169, "along_x_y_and_z_at_300_k_w_per_m_k": [0.177, 0.159, 0.171], "by_temperature_w_per_m_k": {"100 K": 0.153, "150 K": 0.162, "200 K": 0.166, "250 K": 0.168, "300 K": 0.169, "400 K": 0.17, "500 K": 0.171, "600 K": 0.171}}, "dielectric_response": {"method": "Perturbation theory in r²SCAN+rVV10 by our DFT code, on one shifted k-point, with the ions' part from the harmonic modes at Γ. One soft mode can dominate that part in a cell.", "known_error": "These weren't checked against measurements, and defect levels in a quenched cell's gap can inflate them. In 99 chalcogenide cells the electronic constant was a median 6% above that of a method in VASP, and the static one 9%. In this cell, the program warned that the k-points may be too few for this response.", "electronic_dielectric_constant": 13.3, "static_dielectric_constant": 19.8, "mean_born_charges_e": {"As": -0.21, "Ge": 2.04, "Se": -1.9, "Te": -1.14}}, "run_times": ["r²SCAN+rVV10 relaxation, perturbation theory with a field and Allen–Feldman sums in our DFT code (100 atoms): 1,349 s on 16 vCPUs (AMD EPYC)."]}